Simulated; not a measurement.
{"formula": "Al2TeSe4", "space_group": "I4/m", "property": "effective masses", "method": {"name": "r²SCAN+rVV10 without spin–orbit coupling or phonons, as the bare bands' conductivity masses, averaged over each edge's carriers at 300 K", "program": "The DFT code and BoltzTraP2 26.3.1", "known_error": "In our tests against HSE06 with spin–orbit coupling, r²SCAN's mean masses were 8% off for the electrons of 12 semiconductors and 13% off for the holes of nine, which were mostly too light."}, "notes": ["A carrier's mass is the harmonic mean over directions.", "The distance to the next band is the least at one k-point, among the states within 0.1 eV of the edge.", "Spin–orbit coupling on its heavy atoms can change the masses markedly.", "Coordinates of k are in the reciprocal axes of the conventional cell.", "The remaining notes are on the crystal's structure and ground state.", "The gap in r²SCAN+rVV10 is typically 20 to 30% too narrow, by our tests.", "With spin–orbit coupling a gap in r²SCAN+rVV10 is usually too narrow, so it needn't be nearer the real one than the gap without."], "structure": {"cell": {"a": 7.548, "c": 6.352}, "sites": [["Al", "4d", 0, 0.5, 0.25], ["Te", "2a", 0, 0, 0], ["Se", "8h", 0.1731, 0.3332, 0]], "relaxed_in": "r²SCAN+rVV10", "starting_structure": "a calculated one, made by putting other elements into a structure from the Materials Project or the Crystallography Open Database and relaxing it with the learned potential PET-OMat"}, "values": {"electron_mass_mₑ": 0.91, "electron_masses_by_direction_mₑ": {"in the ab plane": 0.77, "along c": 1.4}, "electron_density_of_states_mass_mₑ": 2.8, "effective_density_of_conduction_states_at_300_K_per_cm3": 1.2e+20, "conduction_bottom_at": "near k = (0.94, 0.06, 0)", "distance_to_the_next_conduction_band_eV": 0.0, "hole_mass_mₑ": 0.98, "hole_masses_by_direction_mₑ": {"in the ab plane": 1.1, "along c": 0.82}, "hole_density_of_states_mass_mₑ": 1.5, "effective_density_of_valence_states_at_300_K_per_cm3": 4.7e+19, "valence_top_at": "near k = (0, 0, 0.51)", "distance_to_the_next_valence_band_eV": 0.96}, "ground_state": {"method": "r²SCAN+rVV10", "program": "dft", "energy_above_hull_meV_per_atom": 0, "magnetic_order": "none"}, "run_times": {"this_property": ["r²SCAN+rVV10 single point with band energies, 2 runs (7 atoms, 45 k-points): 6 s (bands at 1 k-point) and 9 s (bands at 46 k-points) on 4 vCPUs (AMD EPYC).", "r²SCAN+rVV10 single point with band energies, 5 runs (7 atoms, 45 k-points): from 10 s (bands at 262 k-points) to 13 s (bands at 256 k-points) on 16 vCPUs (AMD EPYC), summing to 55 s.", "BoltzTraP2, band interpolation and Boltzmann transport (7 atoms, 3 bands, 804 irreducible k-points): 28 s on 4 vCPUs (AMD EPYC).", "Together these used 18 vCPU-minutes."]}}